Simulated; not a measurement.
{"formula": "Y2NBr3", "space_group": "C2/m", "property": "one free layer's structure and bands, and the energy to peel it off the crystal", "method": {"name": "r²SCAN+rVV10, with HSE06 for the gap that is marked so", "program": "dft", "known_error": "In our tests its exfoliation energies lay within the wide scatter of measurements for three crystals and 35% under the one measurement for a fourth, the gaps of 11 monolayers were on average a fifth narrower than tunnelling spectra give on a substrate (which itself narrows them), and the ionisation energies of three dichalcogenides were within 0.15 eV of the usual values on a substrate, so that with the narrow gaps their affinities came out 0.4 to 0.6 eV too large, while wide-gap BN's ionisation energy was 1.5 eV too small. Those tests were all without HSE06."}, "notes": ["Here k is in the reciprocal vectors of the layer's cell.", "The layer's values leave out spin–orbit coupling.", "The shortest contact between the crystal's layers is Br–Br.", "The layer was relaxed with about 14 Å of vacuum between its images, keeping its symmetry, and wasn't tested for distortions or unstable vibrations. Its cell is converged to about 0.3% by its stress, with any steps made between relaxations in fixed cells.", "The space group and the ground state are the bulk crystal's, as are the sizes of the errors in the later notes, though their warnings about the method hold for the layer too.", "The remaining notes are on the crystal's structure and ground state.", "The gap of a halide in r²SCAN+rVV10 is typically 25 to 35% too narrow, by our tests."], "caution": "Some of these results are doubtful; see the notes after them.", "values": {"exfoliation_energy_meV_per_Å2": 14.5, "exfoliation_energy_meV_per_atom": 46, "layer_band_gap_eV": 2.27, "layer_gap_is_direct": false, "layer_least_direct_gap_eV": 2.7, "layer_valence_top_at": "k = (0.5, 0)", "layer_conduction_bottom_at": "Γ", "layer_band_gap_hse06_eV": 2.99, "layer_ionisation_energy_eV": 6.25, "layer_electron_affinity_eV": 3.98, "layer_magnetic_order": "none", "layer_thickness_between_outermost_nuclei_Å": 5.78, "layer_strain_when_freed_percent": {"least": -0.3, "greatest": -0.1}, "layer_spacing_in_the_crystal_Å": 8.1, "shortest_contact_between_layers_Å": 3.65}, "structure": {"free_layer": {"layer_group_in_its_standard_setting": "c2/m11", "cell": {"a": 3.838, "b": 9.952, "gamma": 101.12}, "columns": ["element", "x", "y", "height_Å"], "atoms": [["Y", 0.4975, 0.9949, -1.664], ["Y", 0.141, 0.282, -0.12], ["Y", 0.859, 0.718, 0.12], ["Y", 0.5026, 0.0051, 1.664], ["N", 0.5764, 0.1528, -0.039], ["N", 0.4236, 0.8472, 0.039], ["Br", 0.0878, 0.1756, -2.892], ["Br", 0.9041, 0.8082, -2.767], ["Br", 0.735, 0.47, -1.529], ["Br", 0.265, 0.53, 1.529], ["Br", 0.0959, 0.1918, 2.767], ["Br", 0.9122, 0.8244, 2.892]], "relaxed_in": "r²SCAN+rVV10"}, "bulk_crystal": {"cell": {"a": 16.875, "b": 3.85, "c": 10.997, "beta": 121.34}, "sites": [["Y", "4i", 0.0806, 0, 0.4554], ["Y", "4i", 0.3661, 0, 0.2137], ["N", "4i", 0.0738, 0, 0.6539], ["Br", "4i", 0.1629, 0, 0.015], ["Br", "4i", 0.2752, 0, 0.3829], ["Br", "4i", 0.4517, 0, 0.761]], "relaxed_in": "r²SCAN+rVV10", "starting_structure": "a calculated one, made by putting other elements into a structure from the Materials Project or the Crystallography Open Database and relaxing it with the learned potential PET-OMat"}}, "ground_state": {"method": "r²SCAN+rVV10", "program": "dft", "energy_above_hull_meV_per_atom": 9, "magnetic_order": "none"}, "notes_on_the_results": {"notes": ["Where the edges lie is less sure than the gap, since other valleys may come close.", "In HSE06, by the DFT code, at the same positions and without spin–orbit coupling, the layer's gap is 2.99 eV, indirect by 0.44 eV. The crystal's gap in HSE06 is 2.83 eV.", "The remaining notes are on the crystal's structure and ground state.", "The crystal lies 9 meV per atom above another structure of this formula, one built by analogy with a form of Gd₂NBr₃, in space group P-1."]}, "run_times": {"this_property": ["r²SCAN+rVV10 single point, 5 runs (12 atoms): from 16 s to 21 s (both of those: 72 k-points) on 4 vCPUs, summing to 97 s.", "r²SCAN+rVV10 single point, 9 runs (12 atoms, 72 k-points): 5 to 10 s each on 16 vCPUs (AMD EPYC), summing to 68 s.", "r²SCAN+rVV10 relaxation in a fixed cell, 4 runs (12 atoms, 18 k-points, cell with vacuum): from 10 s (5 steps) to 23 s (6 steps) on 16 vCPUs (AMD EPYC), summing to 60 s.", "r²SCAN+rVV10 single point with band energies, 3 runs (12 atoms, 18 k-points, cell with vacuum): from 10 s (bands at 30 k-points) to 14 s (bands at 51 k-points) on 16 vCPUs (AMD EPYC), summing to 37 s.", "HSE06 single point with band energies (12 atoms, 12 k-points, bands at 2 k-points): 25 s on 32 vCPUs (AMD EPYC).", "HSE06 single point with band energies (12 atoms, 36 k-points, bands at 2 k-points): 13 s on 16 vCPUs (AMD EPYC).", "Together these used 67 vCPU-minutes."]}}